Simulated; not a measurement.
{"material": "amorphous Al₃₉Si₃₁Hf₂₁Zr₉ oxynitride with 50% N", "nominal_atomic_percent": {"Al": 15.96, "Hf": 8.59, "N": 29.54, "O": 29.54, "Si": 12.68, "Zr": 3.68}, "how_its_cells_were_made": "The learned potential PET-MAD-S 1.6 cooled 6 melts of about 103 atoms (starting temperature 4100 to 4400 K) at 91 to 97 K/ps, with its pressure corrected to DFT's, to 45% of their starting temperature, and then to 300 K in a few ps. VASP, in r²SCAN+rVV10 without spin, then relaxed each glass's atoms and volume at 0 K. Springs kept the hot anions from pairing. So fast a quench leaves more disorder than a real glass has, and the composition may really crystallise or unmix.", "cells": 6, "density": {"method": "The volume that VASP's r²SCAN+rVV10 gave after the learned potential's quench.", "known_error": "It was 4% from the measured density (root mean square) in 45 oxide glasses and dense films.", "g_per_cm3": 5.02}, "thermal_conductivity": {"method": "Calculated by the harmonic theory of Allen and Feldman, in r²SCAN+rVV10 without spin, by our plane-wave PAW DFT code. That relaxed each cell's atoms again at its volume, to 0.003 eV/Å, and found its force constants by perturbation theory, at 500 eV and Γ. They were interpolated to 4×4×4 wavevectors, with the long-ranged forces of the Born charges. A mode's diffusivity sums its couplings to the others by the heat flux, and we gave that sum's delta function a Gaussian's standard deviation of 1.4 to 1.5 meV, which is four spacings of the lower half of the modes. The modes have Bose–Einstein statistics, and the structure is frozen at every temperature. Anharmonicity, the long free paths of sound waves, any electrons' heat and a film's interfaces are left out.", "known_error": "It usually reads low, and it failed its check on films. For about 55 bulk oxide glasses at room temperature, it gave a median 0.8 of the measured value, and 0.65 to 1.1 for eight in ten. About a quarter of those were measured as diffusivities, which we multiplied by our own heat capacities. For 19 oxide and nitride films the median was 0.8 too, but that range was 0.5 to 1.6, and it predicted the changes between one laboratory's films no better than assuming none. In–Zn and In–Ga–Zn oxides read 0.45 to 0.75, and no oxide of Hf or Zr could be checked. Other temperatures are nearly unchecked, and the cold values can be much lower still, as Si₃N₄'s was at 100 K.", "numerical_tests": "In tests on three to fourteen oxide cells each, other k-points, a higher cutoff or HSE06 moved the value at 300 K by under 2%. Twice the atoms moved Al₂O₃'s by 2%, and SiO₂'s by −1 ± 8%. VASP's force constants, with our own sum, agreed within 3% in two cells.", "cautions": ["Some of these results are doubtful; see the notes after them."], "at_300_k_w_per_m_k": 0.906, "its_standard_error_over_the_cells": 0.01, "by_cell_at_300_k_w_per_m_k": {"1": 0.893, "2": 0.883, "3": 0.929, "4": 0.893, "5": 0.871, "6": 0.968}, "thermal_diffusivity_at_300_k_mm2_per_s": 0.395, "by_temperature_w_per_m_k": {"100 K": 0.366, "150 K": 0.557, "200 K": 0.707, "250 K": 0.821, "300 K": 0.906, "400 K": 1.02, "500 K": 1.09, "600 K": 1.13}, "notes_on_the_results": {"cautions": ["In cell 6, halving or doubling the Gaussian changes the value at 100 K by 12%."]}}, "minimum_thermal_conductivity": {"method": "Cahill and Pohl's formula, for comparison, with the speeds of sound from Voigt's averages of VASP's r²SCAN+rVV10 elastic constants. For those a learned potential proposed how the ions follow a strain.", "known_error": "For about 75 oxides and nitrides, the value at 300 K was a median 1.0 times the measured one, and 0.7 to 1.6 for eight in ten. Such cells' Young's moduli average about a fifth under the measured ones, so the speeds are probably a tenth low.", "longitudinal_and_transverse_speeds_km_per_s": [6.72, 3.67], "at_300_k_w_per_m_k": 1.2, "at_high_temperature_w_per_m_k": 1.5}, "thermodynamics": {"method": "Our harmonic sums over the same r²SCAN+rVV10 modes of our DFT code, at constant volume.", "known_error": "They weren't checked against measurements. They leave out anharmonicity, expansion, the glass transition and the configurational entropy.", "heat_capacity_j_per_g_k": {"100 K": 0.149, "150 K": 0.246, "200 K": 0.331, "250 K": 0.401, "300 K": 0.457, "400 K": 0.535, "500 K": 0.584, "600 K": 0.615}, "vibrational_entropy_at_300_k_j_per_k_and_mole_of_atoms": 14.5, "zero_point_energy_mev_per_atom": 89.9}, "vibrations": {"method": "Our sums over the same harmonic r²SCAN+rVV10 modes and Allen–Feldman diffusivities of our DFT code, with the cells pooled. A participation ratio is 1 where all atoms share a mode's energy equally.", "known_error": "They weren't checked against measurements. In four cells of various glasses, VASP's wavenumbers agreed within about 5 cm⁻¹ (root mean square). So small a cell describes the lowest band poorly, and overstates a localised mode's participation ratio.", "columns": ["per cent of the modes", "their mean diffusivity in mm²/s", "per cent of the conductivity at 300 K", "their mean participation ratio at Γ", "per cent of the infrared intensity at Γ, by the Born charges of every cell"], "by_wavenumber_per_cm": {"0 to 100": [4.6, 0.727, 12.9, 0.13, 0.4], "100 to 200": [12.4, 0.427, 19.7, 0.25, 2.7], "200 to 300": [13.5, 0.445, 20.7, 0.41, 5.5], "300 to 400": [13.4, 0.416, 17.2, 0.43, 8.1], "400 to 500": [12.2, 0.362, 11.8, 0.4, 11.5], "500 to 600": [11.2, 0.301, 7.6, 0.36, 15.4], "600 to 700": [9.2, 0.256, 4.4, 0.3, 15.5], "700 to 800": [8.0, 0.228, 2.7, 0.22, 14.0], "800 to 900": [6.8, 0.2, 1.5, 0.16, 12.4], "900 to 1000": [5.3, 0.223, 1.0, 0.13, 8.4], "1000 to 1100": [2.7, 0.146, 0.3, 0.06, 4.7], "1100 to 1200": [0.7, 0.09, 0.0, 0.02, 1.5]}}, "dielectric_response": {"method": "Perturbation theory in r²SCAN+rVV10 by our DFT code, on a shifted 2×2×2 mesh, with the ions' part from the harmonic modes at Γ. One soft mode can dominate that part in a cell, so these are medians over every cell.", "known_error": "These weren't themselves checked against measurements. In 356 oxide cells both constants were a median 2% above those of a method in VASP, whose static constant erred by about 25% against measured oxides. That one was 1.6 to 1.8 times too high for five of nine films with much La or Zr, and only 0.4 to 0.6 of the four highest measured constants, those of Nb₂O₅, SrTa₂O₆, LaLuO₃ and a bismuth borate.", "electronic_dielectric_constant": 4.24, "static_dielectric_constant": 13.3, "mean_born_charges_e": {"Al": 2.81, "Hf": 4.57, "N": -2.62, "O": -2.23, "Si": 3.28, "Zr": 4.67}}, "run_times": ["r²SCAN+rVV10 relaxation, perturbation theory with a field and Allen–Feldman sums in our DFT code, 6 runs (98 to 105 atoms): 415 to 551 s each on 16 vCPUs (AMD EPYC)."]}